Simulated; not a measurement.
{"formula": "Li2GeO3", "space_group": "Cmc2_1", "property": "relaxed structure and ground state", "method": {"name": "AM05", "program": "VASP 6.6.1", "in_general": "The crystal is relaxed with density functional theory in VASP, a plane-wave PAW code, using AM05, a GGA functional, with spin. DFT starts from a learned potential's guess (PET-MAD or PET-OMat) where that lies near the starting structure, and from the starting structure too where the guess goes far. A few collinear magnetic orders are tried wherever a moment survives, and the relaxation keeps the starting symmetry unless such an order lowers it. All this is at 0 K, for perfectly ordered crystals, without zero-point energy, spin–orbit coupling, a Hubbard U or long-range dispersion forces. VASP gives the energies, forces and stresses, and our own optimiser moves the atoms and the cell, with the stress corrected for the finite cutoff."}, "values": {"volume_Å3_per_atom": 10.79, "density_g_per_cm3": 3.45, "band_gap_eV": 3.82, "least_direct_gap_eV": 3.93, "magnetic_order": "none"}, "structure": {"cell": {"a": 9.658, "b": 5.498, "c": 4.874}, "sites": [["Li", "8b", 0.1755, 0.1567, 0], ["Ge", "4a", 0, 0.3221, 0.4892], ["O", "4a", 0, 0.3662, 0.8602], ["O", "8b", 0.1527, 0.1828, 0.3982]], "relaxed_in": "AM05", "starting_structure": "a measured one from the Crystallography Open Database", "before_relaxation": {"space_group": "Cmc2_1", "cell": {"a": 9.634, "b": 5.481, "c": 4.843}, "sites": [["Li", "8b", 0.1758, 0.156, 0], ["Ge", "4a", 0, 0.3218, 0.4847], ["O", "4a", 0, 0.3685, 0.855], ["O", "8b", 0.1522, 0.1827, 0.3933]]}}, "measured": ["Measured at an unlisted temperature: a = 9.634 Å, b = 5.481 Å and c = 4.843 Å (Zeitschrift für Kristallographie 154, 77, 1981; COD 8103600). The relaxed volume is 1.2% larger. In the measured cell, the relaxed fractional coordinates put every atom within 0.02 Å of its measured place."], "notes_on_the_results": {"notes": ["Relaxed Li₂GeO₃: space group Cmc2_1, 12 atoms in the primitive cell, 10.79 Å³ per atom, 3.45 g/cm³", "Neighbours: Li has 4 O (2 at 1.94, 1 at 1.96 and 1 at 2.16 Å) [LiO₄ tetrahedron, uneven bonds, angles 101 to 118°]. Ge has 4 O (2 at 1.72, 1 at 1.82 and 1 at 1.83 Å) [GeO₄ tetrahedron, angles 103 to 118°]. O1 has 2 Ge at 1.82 and 1.83 Å (118° apart) and 2 Li at 2.16 Å. O2 has 1 Ge at 1.72 Å and 3 Li (2 at 1.94 and 1 at 1.96 Å). The shortest Li–Li distance is 2.98 Å, Li–Ge 3.06 Å and Ge–Ge 3.13 Å.", "Elemental O couldn't be calculated in AM05, so there is no formation energy.", "Magnetism: no moments survive from a start with parallel spins.", "Band gap (AM05): 3.82 eV, indirect, from the zone-boundary point k = (0, 0, 0.5) to Γ. The least direct gap is 3.93 eV, at Γ. Here k is in the reciprocal axes of the conventional cell."]}, "run_times": {"this_calculation": ["VASP, AM05 single point, 2 runs (12 atoms): 46 s (48 k-points, spin-polarised, light settings) and 57 s (144 k-points) on 16 vCPUs (AMD EPYC).", "The learned potential PET-OMat, finite-difference Hessian to precondition DFT's relaxation (12 atoms): 10 s on 4 vCPUs (AMD EPYC).", "VASP, AM05 relaxation (12 atoms, 48 k-points, 3 steps): 64 s on 16 vCPUs (AMD EPYC).", "VASP, AM05 single point with band energies (12 atoms, 72 k-points, bands at 135 k-points): 1.7 min on 16 vCPUs (AMD EPYC).", "Together these used 73 vCPU-minutes."]}}